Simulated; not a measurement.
{"formula": "MnGa2SeS3", "space_group": "P1", "property": "band gap and magnetic moments under pressure", "method": {"name": "r²SCAN, from cells of slightly less and more volume with the shape and atoms relaxed, at 0 K", "program": "dft", "known_error": "In our tests of r²SCAN on nine mostly stiff crystals without moments, the gap's dE/d ln V was on average 1.0 eV from the measured one and its dE/dP 7 meV per GPa, though a soft crystal's error per GPa can be many times that, and those tests say nothing of a magnet's slopes."}, "notes": ["The remaining notes are on the crystal's structure and ground state.", "r²SCAN can choose the wrong magnetic order, or give one to a crystal that really has none."], "caution": "Some of these results are doubtful; see the notes after them.", "structure": {"cell": {"a": 5.486, "b": 5.558, "c": 6.459, "alpha": 114.55, "beta": 114.6, "gamma": 90.58}, "sites": [["Mn", "1a", 0, 0, 0], ["Ga", "1a", 0.2323, 0.7448, 0.4866], ["Ga", "1a", 0.4854, 0.5056, 0.9913], ["Se", "1a", 0.6044, 0.1344, 0.7164], ["S", "1a", 0.1189, 0.6152, 0.7336], ["S", "1a", 0.3742, 0.3959, 0.2507], ["S", "1a", 0.8583, 0.8654, 0.2509]], "relaxed_in": "r²SCAN", "starting_structure": "a calculated one from the Open Quantum Materials Database"}, "values": {"gap_slope_with_pressure_meV_per_GPa": null, "gap_slope_with_log_volume_eV": null, "least_direct_gap_slope_with_log_volume_eV": -1.9, "log_moment_slope_with_log_volume": 0.05, "hydrostatic_bulk_modulus_GPa": 42.8}, "ground_state": {"method": "r²SCAN", "program": "dft", "energy_above_hull_meV_per_atom": 3, "band_gap_eV": 2.41, "magnetic_order": "antiferromagnetic"}, "notes_on_the_results": {"notes": ["With 2% less and more volume (steps of 0.02 in ln V), and the shape and atoms relaxed, in the same magnetic order, the pressure changes by +0.89 and −0.82 GPa, which is a bulk modulus of 42.8 GPa. Each 1% of volume changes a by 0.39%, b by 0.38% and c by 0.24%, and the angles too.", "The r²SCAN gap changes by −28 meV when squeezed and by −11 meV when stretched. Those make no single slope, as the bottom of the conduction bands moves to another k-point when stretched. The squeezed side alone gives a dE/d ln V of 1.38 eV and the stretched side −0.56, and neither counts as a result.", "The least direct gap changes by +34 meV when squeezed and by −42 meV when stretched, so its dE/d ln V is −1.90 eV and its dE/dP is 44.4 meV per GPa.", "The integral of the spin density's size, which is 0.71 μB per atom, changes by −0.10% when squeezed and by +0.10% when stretched, so d ln m/d ln V is 0.05.", "The remaining notes are on the crystal's structure and ground state.", "Without a U, the gap in r²SCAN of a compound with moments on an open d shell can be several times too narrow."]}, "run_times": {"this_property": ["r²SCAN relaxation in a fixed cell, 9 runs (14 atoms, 140 k-points, spin-polarised): from 30 s (1 step) to 61 s (5 steps) on 16 vCPUs (AMD EPYC), summing to 7.5 min.", "r²SCAN single point with band energies, 3 runs (14 atoms, 140 k-points, spin-polarised): from 30 s (bands at 55 k-points) to 34 s (bands at 54 k-points) on 16 vCPUs (AMD EPYC), summing to 95 s.", "Together these used 2.4 vCPU-hours."]}}